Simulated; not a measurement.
{"formula": "Nb5Au2", "space_group": "I4/mmm", "property": "electric field gradients and quadrupole couplings", "method": {"name": "r²SCAN", "program": "dft", "known_error": "These runs use's own PAW data, which differ from the ground state's."}, "notes": ["The gradients are for atoms at rest. Vzz is the tensor's principal value of largest size. A coupling is the size of eQVzz/h, for the isotope's tabulated quadrupole moment Q (Stone, IAEA, INDC(NDS)-0833, 2021). A site's number counts its element's sites in the structure's order.", "Spin–orbit coupling is left out, which can move the gradients at and beside Au. In our tests it moved some heavy elements' by next to nothing, and Bi's in Bi₂Se₃ by over half."], "caution": "Some of these results are doubtful; see the notes after them.", "values": {"sites": {"Nb1": {"Vzz_1e21_V_per_m2": -3.3, "asymmetry": 0.0, "isotope": "93Nb", "quadrupole_coupling_size_MHz": 25.5, "highest_NQR_line_MHz": 4.26}, "Nb2": {"Vzz_1e21_V_per_m2": 3.28, "asymmetry": 0.0, "isotope": "93Nb", "quadrupole_coupling_size_MHz": 25.4, "highest_NQR_line_MHz": 4.23}, "Nb3": {"Vzz_1e21_V_per_m2": 3.56, "asymmetry": 0.0, "isotope": "93Nb", "quadrupole_coupling_size_MHz": 27.6, "highest_NQR_line_MHz": 4.6}, "Au": {"Vzz_1e21_V_per_m2": -10.7, "asymmetry": 0.0, "Vzz_axis": "along c (towards a neighbouring Nb)", "isotope": "197Au", "quadrupole_coupling_size_MHz": 142, "highest_NQR_line_MHz": 71.0}}}, "structure": {"cell": {"a": 3.375, "c": 21.953}, "sites": [["Nb", "2a", 0, 0, 0], ["Nb", "4e", 0, 0, 0.1443], ["Nb", "4e", 0, 0, 0.4254], ["Au", "4e", 0, 0, 0.2859]], "relaxed_in": "r²SCAN", "starting_structure": "a calculated one from the Alexandria database"}, "ground_state": {"method": "r²SCAN", "program": "dft", "energy_above_hull_meV_per_atom": 32, "magnetic_order": "none"}, "notes_on_the_results": {"notes": ["By Löwdin's projections in the DFT code, Au's d orbitals hold 9.57 electrons, and dxy + dx²−y² − (dxz + dyz)/2 − dz² is +0.03, with z along the axis of Vzz. These counts move charge from anions to cations, so they compare only between sites with like neighbours, and to about 0.03 electron. A positive imbalance makes Vzz more positive, but uneven p orbitals, which aren't counted, often outweigh it.", "The gradient at Au is less sure than the known error says. Those of linear gold(I) were 11 to 38% too small, and those of square-planar gold(III) up to 1.9 mm/s off, most of all where the measured one is near zero.", "At Nb1, Nb2 and Nb3, a coarser mesh of k-points may change the gradient by up to a quarter, or by 0.04 × 10²¹ V/m² where it is small."]}, "run_times": {"this_property": ["r²SCAN single point with electric field gradients (7 atoms, 3,125 k-points): 2.0 min on 4 vCPUs (Intel Xeon).", "r²SCAN single point with electric field gradients on a coarser k-mesh as a check (7 atoms, 1,600 k-points): 62 s on 4 vCPUs (Intel Xeon).", "r²SCAN single point (7 atoms, 675 k-points): 8 s on 4 vCPUs (AMD EPYC).", "Together these used 13 vCPU-minutes."]}}